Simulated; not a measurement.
{"formula": "FeTa3(PO4)6", "space_group": "R3", "property": "infrared spectrum", "method": {"name": "r²SCAN+U (U = 2.5 eV on Fe), from the harmonic vibrations at Γ and the Born charges, with those charges from Berry phases, and with the electronic permittivity in HSE06", "program": "dft", "known_error": "In our tests of r²SCAN on 200 measured infrared and Raman lines of 41 crystals, half of the frequencies were within 1.6% and nine in ten within 7%, soft ones worst, but no intensity was compared with a measurement; none of those tests was on a magnet."}, "notes": ["In our tests HSE06's electronic permittivity was 5% below the measured one in MnO, and 7 to 25% below PBEsol+U's in four oxides.", "By symmetry, the optical modes are 33A + 33E, seen in both Raman and infrared spectra.", "Only a few kinds of bond are examined in naming a mode's motion, so it may also stretch others.", "The lines are at their harmonic, transverse frequencies. Stability away from Γ wasn't calculated. Intensities are areas, averaged over directions and for a mole of the formula as it's written. A relative one has the largest as 100. Brackets give the direction of the field that is absorbed. Only the main shares of the kinetic energy are given.", "The values leave out spin–orbit coupling.", "The remaining notes are on the crystal's structure and ground state.", "In our tests on oxides, the gap in r²SCAN with a U missed measured ones by 0.5 eV on average, and was about as often too wide as too narrow.", "r²SCAN+U can choose the wrong magnetic order, or give one to a crystal that really has none."], "caution": "The crystal's structure or ground state is in some doubt; see the notes after the results.", "structure": {"cell": {"a": 8.631, "c": 22.273}, "sites": [["Fe", "3a", 0, 0, 0.001], ["Ta", "3a", 0, 0, 0.2174], ["Ta", "3a", 0, 0, 0.5004], ["Ta", "3a", 0, 0, 0.7157], ["P", "9b", 0.0029, 0.2803, 0.1065], ["P", "9b", 0.0039, 0.717, 0.6092], ["O", "9b", 0.0119, 0.8229, 0.5525], ["O", "9b", 0.0169, 0.824, 0.2669], ["O", "9b", 0.0473, 0.2086, 0.7636], ["O", "9b", 0.0537, 0.21, 0.0534], ["O", "9b", 0.1512, 0.4749, 0.1185], ["O", "9b", 0.1756, 0.7179, 0.6171], ["O", "9b", 0.1614, 0.4717, 0.8309], ["O", "9b", 0.1753, 0.711, 0.3296]], "relaxed_in": "r²SCAN+U (U = 2.5 eV on Fe)", "starting_structure": "a guess, made by putting other elements into another crystal's structure, and relaxing or resizing it with learned potentials"}, "values": {"infrared_active_lines": 66, "strongest_line_cm-1": 935, "its_intensity_km_per_mol": 12190, "total_intensity_km_per_mol": 48705, "highest_polar_longitudinal_frequency_cm-1": 1304, "lines": [{"frequency_cm-1": 52, "symmetry": "E (⊥ c)", "relative_intensity": 0, "raman_active": true, "kinetic_energy": "O 85%", "motion": "turns PO₄ groups"}, {"frequency_cm-1": 83, "symmetry": "A (∥ c)", "relative_intensity": 0, "raman_active": true, "kinetic_energy": "O 95%", "motion": "turns PO₄ groups"}, {"frequency_cm-1": 110, "symmetry": "A (∥ c)", "relative_intensity": 0, "raman_active": true, "kinetic_energy": "Ta 62%, O 27%"}, {"frequency_cm-1": 112, "symmetry": "E (⊥ c)", "relative_intensity": 0, "raman_active": true, "kinetic_energy": "O 76%"}, {"frequency_cm-1": 122, "symmetry": "E (⊥ c)", "relative_intensity": 0, "raman_active": true, "kinetic_energy": "O 47%, Ta 43%"}, {"frequency_cm-1": 132, "symmetry": "A (∥ c)", "relative_intensity": 0, "raman_active": true, "kinetic_energy": "Ta 42%, O 37%"}, {"frequency_cm-1": 132, "symmetry": "E (⊥ c)", "relative_intensity": 0, "raman_active": true, "kinetic_energy": "O 60%, Ta 23%"}, {"frequency_cm-1": 146, "symmetry": "E (⊥ c)", "relative_intensity": 0, "raman_active": true, "kinetic_energy": "O 45%, Ta 37%, P 17%"}, {"frequency_cm-1": 147, "symmetry": "A (∥ c)", "relative_intensity": 0, "raman_active": true, "kinetic_energy": "O 68%, Ta 18%"}, {"frequency_cm-1": 158, "symmetry": "A (∥ c)", "relative_intensity": 0, "raman_active": true, "kinetic_energy": "O 67%, P 21%", "motion": "shifts PO₄ groups"}, {"frequency_cm-1": 170, "symmetry": "E (⊥ c)", "relative_intensity": 0, "raman_active": true, "kinetic_energy": "O 42%, Ta 21%, Fe 20%"}, {"frequency_cm-1": 173, "symmetry": "A (∥ c)", "relative_intensity": 0, "raman_active": true, "kinetic_energy": "O 72%"}, {"frequency_cm-1": 182, "symmetry": "A (∥ c)", "relative_intensity": 0, "raman_active": true, "kinetic_energy": "O 94%", "motion": "turns PO₄ groups"}, {"frequency_cm-1": 205, "symmetry": "E (⊥ c)", "relative_intensity": 0, "raman_active": true, "kinetic_energy": "O 80%"}, {"frequency_cm-1": 213, "symmetry": "A (∥ c)", "relative_intensity": 0, "raman_active": true, "kinetic_energy": "O 76%"}, {"frequency_cm-1": 219, "symmetry": "E (⊥ c)", "relative_intensity": 7, "raman_active": true, "kinetic_energy": "O 78%"}, {"frequency_cm-1": 234, "symmetry": "A (∥ c)", "relative_intensity": 4, "raman_active": true, "kinetic_energy": "O 63%, Ta 32%"}, {"frequency_cm-1": 238, "symmetry": "E (⊥ c)", "relative_intensity": 0, "raman_active": true, "kinetic_energy": "O 69%, Ta 23%"}, {"frequency_cm-1": 253, "symmetry": "A (∥ c)", "relative_intensity": 0, "raman_active": true, "kinetic_energy": "O 55%, Fe 30%"}, {"frequency_cm-1": 263, "symmetry": "A (∥ c)", "relative_intensity": 10, "raman_active": true, "kinetic_energy": "O 70%, Ta 17%"}, {"frequency_cm-1": 265, "symmetry": "E (⊥ c)", "relative_intensity": 10, "raman_active": true, "kinetic_energy": "O 84%", "motion": "turns PO₄ groups"}, {"frequency_cm-1": 272, "symmetry": "E (⊥ c)", "relative_intensity": 0, "raman_active": true, "kinetic_energy": "O 48%, Fe 27%, Ta 21%"}, {"frequency_cm-1": 288, "symmetry": "E (⊥ c)", "relative_intensity": 2, "raman_active": true, "kinetic_energy": "O 85%", "motion": "shifts PO₄ groups"}, {"frequency_cm-1": 303, "symmetry": "A (∥ c)", "relative_intensity": 0, "raman_active": true, "kinetic_energy": "O 74%"}, {"frequency_cm-1": 305, "symmetry": "A (∥ c)", "relative_intensity": 0, "raman_active": true, "kinetic_energy": "O 81%", "motion": "shifts PO₄ groups"}, {"frequency_cm-1": 308, "symmetry": "E (⊥ c)", "relative_intensity": 36, "raman_active": true, "kinetic_energy": "O 81%"}, {"frequency_cm-1": 320, "symmetry": "E (⊥ c)", "relative_intensity": 3, "raman_active": true, "kinetic_energy": "O 88%"}, {"frequency_cm-1": 327, "symmetry": "A (∥ c)", "relative_intensity": 13, "raman_active": true, "kinetic_energy": "O 91%", "motion": "turns PO₄ groups"}, {"frequency_cm-1": 358, "symmetry": "E (⊥ c)", "relative_intensity": 0, "raman_active": true, "kinetic_energy": "O 82%", "motion": "shifts PO₄ groups"}, {"frequency_cm-1": 376, "symmetry": "E (⊥ c)", "relative_intensity": 3, "raman_active": true, "kinetic_energy": "O 98%", "motion": "bends PO₄ groups"}, {"frequency_cm-1": 378, "symmetry": "A (∥ c)", "relative_intensity": 0, "raman_active": true, "kinetic_energy": "O 85%", "motion": "shifts PO₄ groups"}, {"frequency_cm-1": 408, "symmetry": "E (⊥ c)", "relative_intensity": 0, "raman_active": true, "kinetic_energy": "O 97%", "motion": "bends PO₄ groups"}, {"frequency_cm-1": 415, "symmetry": "E (⊥ c)", "relative_intensity": 0, "raman_active": true, "kinetic_energy": "O 96%", "motion": "bends PO₄ groups"}, {"frequency_cm-1": 418, "symmetry": "A (∥ c)", "relative_intensity": 0, "raman_active": true, "kinetic_energy": "O 96%", "motion": "bends PO₄ groups"}, {"frequency_cm-1": 435, "symmetry": "A (∥ c)", "relative_intensity": 0, "raman_active": true, "kinetic_energy": "O 89%", "motion": "bends PO₄ groups"}, {"frequency_cm-1": 438, "symmetry": "A (∥ c)", "relative_intensity": 0, "raman_active": true, "kinetic_energy": "O 97%", "motion": "bends PO₄ groups"}, {"frequency_cm-1": 439, "symmetry": "E (⊥ c)", "relative_intensity": 0, "raman_active": true, "kinetic_energy": "O 97%", "motion": "bends PO₄ groups"}, {"frequency_cm-1": 454, "symmetry": "A (∥ c)", "relative_intensity": 0, "raman_active": true, "kinetic_energy": "O 95%", "motion": "bends PO₄ groups"}, {"frequency_cm-1": 542, "symmetry": "E (⊥ c)", "relative_intensity": 0, "raman_active": true, "kinetic_energy": "O 57%, P 41%", "motion": "bends PO₄ groups"}, {"frequency_cm-1": 552, "symmetry": "A (∥ c)", "relative_intensity": 0, "raman_active": true, "kinetic_energy": "O 52%, P 42%", "motion": "bends PO₄ groups"}, {"frequency_cm-1": 563, "symmetry": "E (⊥ c)", "relative_intensity": 0, "raman_active": true, "kinetic_energy": "O 50%, P 48%", "motion": "bends PO₄ groups"}, {"frequency_cm-1": 566, "symmetry": "A (∥ c)", "relative_intensity": 0, "raman_active": true, "kinetic_energy": "O 58%, P 41%", "motion": "bends PO₄ groups"}, {"frequency_cm-1": 574, "symmetry": "E (⊥ c)", "relative_intensity": 1, "raman_active": true, "kinetic_energy": "O 55%, P 41%", "motion": "bends PO₄ groups"}, {"frequency_cm-1": 589, "symmetry": "E (⊥ c)", "relative_intensity": 0, "raman_active": true, "kinetic_energy": "O 55%, P 39%", "motion": "bends PO₄ groups"}, {"frequency_cm-1": 590, "symmetry": "A (∥ c)", "relative_intensity": 0, "raman_active": true, "kinetic_energy": "O 54%, P 45%", "motion": "bends PO₄ groups"}, {"frequency_cm-1": 594, "symmetry": "A (∥ c)", "relative_intensity": 0, "raman_active": true, "kinetic_energy": "O 55%, P 40%", "motion": "bends PO₄ groups"}, {"frequency_cm-1": 632, "symmetry": "E (⊥ c)", "relative_intensity": 0, "raman_active": true, "kinetic_energy": "O 58%, P 41%", "motion": "bends PO₄ groups"}, {"frequency_cm-1": 633, "symmetry": "A (∥ c)", "relative_intensity": 5, "raman_active": true, "kinetic_energy": "O 55%, P 45%", "motion": "bends PO₄ groups"}, {"frequency_cm-1": 652, "symmetry": "E (⊥ c)", "relative_intensity": 0, "raman_active": true, "kinetic_energy": "O 62%, P 34%", "motion": "bends PO₄ groups"}, {"frequency_cm-1": 658, "symmetry": "A (∥ c)", "relative_intensity": 0, "raman_active": true, "kinetic_energy": "O 63%, P 32%", "motion": "bends PO₄ groups"}, {"frequency_cm-1": 935, "symmetry": "E (⊥ c)", "relative_intensity": 100, "raman_active": true, "kinetic_energy": "O 66%, P 34%", "motion": "stretches P–O antisymmetrically"}, {"frequency_cm-1": 945, "symmetry": "A (∥ c)", "relative_intensity": 61, "raman_active": true, "kinetic_energy": "O 66%, P 34%", "motion": "stretches P–O antisymmetrically"}, {"frequency_cm-1": 950, "symmetry": "E (⊥ c)", "relative_intensity": 44, "raman_active": true, "kinetic_energy": "O 70%, P 30%", "motion": "stretches P–O antisymmetrically"}, {"frequency_cm-1": 960, "symmetry": "A (∥ c)", "relative_intensity": 1, "raman_active": true, "kinetic_energy": "O 66%, P 34%", "motion": "stretches P–O antisymmetrically"}, {"frequency_cm-1": 969, "symmetry": "E (⊥ c)", "relative_intensity": 14, "raman_active": true, "kinetic_energy": "O 69%, P 31%", "motion": "stretches P–O antisymmetrically"}, {"frequency_cm-1": 976, "symmetry": "E (⊥ c)", "relative_intensity": 2, "raman_active": true, "kinetic_energy": "O 71%, P 29%", "motion": "stretches P–O antisymmetrically"}, {"frequency_cm-1": 1065, "symmetry": "E (⊥ c)", "relative_intensity": 3, "raman_active": true, "kinetic_energy": "O 91%", "motion": "stretches P–O"}, {"frequency_cm-1": 1067, "symmetry": "A (∥ c)", "relative_intensity": 9, "raman_active": true, "kinetic_energy": "O 92%", "motion": "stretches P–O"}, {"frequency_cm-1": 1077, "symmetry": "E (⊥ c)", "relative_intensity": 7, "raman_active": true, "kinetic_energy": "O 93%", "motion": "stretches P–O"}, {"frequency_cm-1": 1126, "symmetry": "A (∥ c)", "relative_intensity": 0, "raman_active": true, "kinetic_energy": "O 99%", "motion": "stretches P–O symmetrically"}, {"frequency_cm-1": 1152, "symmetry": "E (⊥ c)", "relative_intensity": 1, "raman_active": true, "kinetic_energy": "O 67%, P 33%", "motion": "stretches P–O antisymmetrically"}, {"frequency_cm-1": 1166, "symmetry": "E (⊥ c)", "relative_intensity": 36, "raman_active": true, "kinetic_energy": "O 65%, P 35%", "motion": "stretches P–O antisymmetrically"}, {"frequency_cm-1": 1167, "symmetry": "A (∥ c)", "relative_intensity": 15, "raman_active": true, "kinetic_energy": "O 66%, P 34%", "motion": "stretches P–O antisymmetrically"}, {"frequency_cm-1": 1218, "symmetry": "A (∥ c)", "relative_intensity": 0, "raman_active": true, "kinetic_energy": "O 72%, P 28%", "motion": "stretches P–O antisymmetrically"}, {"frequency_cm-1": 1224, "symmetry": "A (∥ c)", "relative_intensity": 2, "raman_active": true, "kinetic_energy": "O 74%, P 25%", "motion": "stretches P–O antisymmetrically"}, {"frequency_cm-1": 1299, "symmetry": "A (∥ c)", "relative_intensity": 0, "raman_active": true, "kinetic_energy": "O 64%, P 36%", "motion": "stretches P–O antisymmetrically"}]}, "ground_state": {"method": "r²SCAN+U", "program": "dft", "energy_above_hull_meV_per_atom": 0, "magnetic_order": "ferromagnetic", "kind_of_order_is_decided_in_this_method": false}, "notes_on_the_results": {"notes": ["The Born charges, as means over directions and each element's atoms, are 4.25 for Fe, 6.90 for Ta, 4.66 for P and −2.20 for O. A line's dipole needn't follow from the mean Born charges, since their principal values run from 3.40 to 5.57 for P and from −5.10 to −0.95 for O.", "The remaining notes are on the crystal's structure and ground state.", "The magnetic order is undecided, since the lowest states are too close to rank with confidence. The spins lie 8.6 Å or more apart and hardly couple, so they would be paramagnetic at all but the lowest temperatures."]}, "run_times": {"this_property": ["r²SCAN+U finite-difference Γ-point phonons with their ground state (34 atoms, 25 k-points, spin-polarised): 25 min on 16 vCPUs (Intel Xeon).", "r²SCAN+U single point with Berry-phase polarisation, 69 runs (34 atoms, 3×3×3 k-mesh, spin-polarised): 15 s to 2.5 min each on 16 vCPUs, summing to 45 min.", "HSE06 single point (34 atoms, 9 k-points, spin-polarised): 1.7 min on 16 vCPUs (Intel Xeon).", "HSE06 DFPT permittivity and Born charges with their ground state (34 atoms, 9 k-points, further k-points of its own for the field's response, spin-polarised): 6.2 min on 32 vCPUs (Intel Xeon).", "Together these used 22 vCPU-hours."]}}